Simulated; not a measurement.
{"formula": "BaMgS2", "space_group": "P4/nmm", "property": "spin–orbit splittings at the band edges", "method": {"name": "r²SCAN with spin–orbit coupling", "program": "dft", "known_error": "In our tests on 11 semiconductors with no atom heavier than tellurium, r²SCAN's split-off energies were typically 5% under the measured ones (in Carrier and Wei, arXiv:cond-mat/0403409), while its gaps are usually too narrow, and its spin splittings have had only one test against measurement (Sakano et al., arXiv:1205.3005)."}, "notes": ["The bands, and so the gap, were made self-consistent with spin–orbit coupling, with no atom moved.", "The crystal has an inversion, which with time reversal keeps every level twofold, so no band's spins are split.", "The remaining notes are on the crystal's structure and ground state.", "The gap in r²SCAN+rVV10 is typically 20 to 30% too narrow, by our tests."], "structure": {"origin_choice": 2, "cell": {"a": 4.725, "c": 9.09}, "sites": [["Ba", "2c", 0.25, 0.25, 0.31], ["Mg", "2c", 0.25, 0.25, 0.9104], ["S", "2a", 0.75, 0.25, 0], ["S", "2c", 0.25, 0.25, 0.6463]], "relaxed_in": "r²SCAN+rVV10", "starting_structure": "a calculated one from the Open Quantum Materials Database"}, "values": {"r²SCAN_gap_without_the_coupling_eV": 2.43, "r²SCAN_gap_with_the_coupling_eV": 2.43, "valence_top_at": "M", "conduction_bottom_at": "Γ", "valence_spin_splitting_meV": 0, "valence_spin_splitting_coefficient_α_eV_Å": 0, "conduction_spin_splitting_meV": 0, "conduction_spin_splitting_coefficient_α_eV_Å": 0}, "ground_state": {"method": "r²SCAN+rVV10", "program": "dft", "energy_above_hull_meV_per_atom": 54, "magnetic_order": "none"}, "notes_on_the_results": {"notes": ["Without the coupling, neither edge is a threefold level that lies clear of the other bands, so no split-off energy is given.", "The remaining notes are on the crystal's structure and ground state.", "Another structure of this formula, one from OQMD in space group Pmmn, lies 36 meV per atom below the crystal."]}, "run_times": {"this_property": ["r²SCAN single point, 2 runs (8 atoms): 7 s (75 k-points) and 10 s (192 k-points) on 4 vCPUs (Intel Xeon).", "r²SCAN single point with band energies, 6 runs (8 atoms, 75 k-points): from 8 s (bands at 6 k-points) to 16 s (bands at 59 k-points) on 4 vCPUs (Intel Xeon), summing to 58 s.", "r²SCAN+SOC single point with band energies (8 atoms, 75 k-points, with a search for the band edges over many further k-points): 9 s on 16 vCPUs (Intel Xeon).", "Together these used 7.4 vCPU-minutes."]}}